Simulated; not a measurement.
{"formula": "Mo2Si", "space_group": "I4/mcm", "property": "phonon-limited electrical resistivity", "method": {"name": "Harmonic phonons and their coupling to the electrons by linear response in r²SCAN, without spin–orbit coupling, and then the Boltzmann equation, whose result our own script scales to the converged plasma energy", "program": "dft", "known_error": "In our tests it gave 0.35 to 1.6 times the measured resistivities of 37 compounds, and typically 0.85 times."}, "notes": ["The mesh of phonons stands for a supercell 15 Å wide. The electrons' smearing of 0.4 eV, with which the phonons were calculated, can hide a weak charge-density wave. For the sums over the Fermi surface, the phonons and their coupling were interpolated onto a much denser mesh.", "The resistivity that is given without an axis is the inverse of the conductivity's mean over directions, the mean free path is a mean too, and the plasma energy a root mean square.", "In our tests on 20 superconductors, λ in r²SCAN was typically 1.5 times the value inferred from experiment."], "caution": "Some of these results are doubtful; see the notes after them.", "values": {"resistivity_300K_microohm_cm": 35, "resistivity_by_axis_300K_microohm_cm": {"a": 50, "c": 21}, "resistivity_rise_300K_percent_per_K": 0.38, "resistivity_77K_microohm_cm": 4.5, "resistivity_of_8nm_wire_along_best_of_three_axes_300K_microohm_cm": 27, "current_weighted_mean_free_path_300K_nm": 3.1, "drude_lifetime_300K_fs": 6.0, "electronic_thermal_conductivity_by_wiedemann_franz_300K_W_per_m_K": 21, "plasma_energy_eV": 4.8, "plasma_energy_by_axis_eV": {"a": 4.0, "c": 6.2}, "root_mean_square_fermi_speed_1e6_m_per_s": 0.44, "states_of_both_spins_at_fermi_level_per_eV_per_atom": 0.67, "electron_phonon_coupling_lambda": 0.67, "transport_electron_phonon_coupling": 0.71, "phonon_energy_below_which_half_of_the_transport_coupling_lies_meV": 20, "phonon_energy_below_which_half_of_the_resistivity_at_77K_lies_meV": 18}, "structure": {"cell": {"a": 5.93, "c": 4.922}, "sites": [["Mo", "8h", 0.1578, 0.6578, 0], ["Si", "4a", 0, 0, 0.25]], "relaxed_in": "r²SCAN", "starting_structure": "a calculated one from the Alexandria database"}, "ground_state": {"method": "r²SCAN", "program": "dft", "energy_above_hull_meV_per_atom": 61, "magnetic_order": "none"}, "notes_on_the_results": {"notes": ["The density of states is averaged over much less than 0.1 eV, and a mean over that range differs from it.", "In μΩ cm, the resistivity is 1207 times the transport coupling, λ_tr, over the square of the plasma energy in eV, times 0.94 for how fully 300 K excites the phonons, and times 1.02 for the rest: the current favours the states that scatter least, and the bands change within kT of the Fermi level. The rise with temperature and the value at 77 K are by Ziman's formula, which at 77 K lay 10 to 80% above the full Boltzmann equation in our tests.", "The wire is a square one along c, the best of three directions at right angles, whose walls scatter every electron diffusely. Wires in other directions may differ: in our two tests on cubic metals, they gave up to 7% more in NiAl, and about twice as much in ReO₃.", "The mean free path isn't scaled to the converged plasma energy, and its convergence with the mesh for the Fermi surface wasn't checked. With an eighth of the points on the mesh for the Fermi surface, the resistivity comes out 1% lower, and the wire's differs by 1%. The full mesh's density of states is within 3% of the converged one. The phonons' own mesh wasn't refined. The phonons were calculated directly at none of the wavevectors that would double the primitive cell, so an instability there could be missed."]}, "run_times": {"this_property": ["r²SCAN single point, 2 runs (6 atoms): 3 s (5×5×5 k-mesh) and 7 s (10×10×10 k-mesh) on 4 vCPUs (AMD EPYC 9R45).", "r²SCAN relaxation (6 atoms, 8×8×8 k-mesh, 3 steps): 6 s on 4 vCPUs (Intel Xeon 6975P-C).", "r²SCAN DFPT electron–phonon coupling with its ground state, Boltzmann resistivity and Eliashberg equations (6 atoms, 6×6×6 k-mesh, 3×3×3 q-mesh, 18×18×18 fine k- and q-mesh): 57 min on 16 vCPUs (Intel Xeon).", "Together these used 15 vCPU-hours."]}}